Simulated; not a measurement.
{"formula": "Sc6Ge2TeS3", "space_group": "C2/m", "property": "Bader charges", "method": {"name": "r²SCAN, with Bader's analysis of the density", "program": "our DFT code", "known_error": "In our tests on over 100 crystals, our DFT code's and VASP's mean charges of an element differed by 0.01 e in the median, and by about 0.3 e at most, in perchlorates, where our DFT code's match a calculation with all the electrons."}, "notes": ["Sites are numbered by element in the order of the structure's list, and are given only where an element's atoms differ by 0.05 e or more.", "A Bader charge is not an oxidation state: in a salt it's usually smaller, and in an alloy it also counts how the atoms share the space.", "Our own script averages the atoms' charges, and gives any maximum of the density on a bond between two like atoms of a non-metal or metalloid to those atoms.", "Electrons between the atoms, as in an electride, count as an atom's unless the density has a maximum there.", "The values leave out spin–orbit coupling."], "structure": {"cell": {"a": 16.748, "b": 3.83, "c": 7.746, "beta": 103.15}, "sites": [["Sc", "4i", 0.1677, 0, 0.5836], ["Sc", "4i", 0.1758, 0, 0.0977], ["Sc", "4i", 0.4964, 0, 0.7195], ["Ge", "4i", 0.3328, 0, 0.6645], ["Te", "2a", 0, 0, 0], ["S", "2c", 0, 0, 0.5], ["S", "4i", 0.336, 0, 0.1646]], "relaxed_in": "r²SCAN", "starting_structure": "a calculated one from the Alexandria database"}, "values": {"mean_charges_e": {"Sc": 1.62, "Ge": -1.88, "Te": -1.31, "S": -1.55}, "charges_of_unlike_sites_e": {"S1": -1.62, "S2": -1.51}, "mean_basin_volumes_Å3": {"Sc": 11.3, "Ge": 30.1, "Te": 33.8, "S": 26.7}}, "ground_state": {"method": "r²SCAN", "program": "our DFT code", "energy_above_hull_meV_per_atom": 52, "magnetic_order": "none"}, "run_times": {"this_property": ["Our DFT code, r²SCAN single point with Bader charges (12 atoms, 392 k-points): 20 s on 16 vCPUs (AMD EPYC)."]}}